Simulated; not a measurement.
{"film": "amorphous CaMgSi₂O₆", "gas": "He", "method": "Plane-wave PAW DFT in VASP 6.6.1, at Γ, in fixed periodic cells with one neutral molecule or atom of the gas. The learned potential PET-MAD-S 1.6, with D3, proposed the sites and paths, and chose the optimiser's steps. Any structure here was then relaxed on r²SCAN+rVV10's own forces, with a cutoff of 400 eV and VASP's standard PAW datasets for most non-metals. Those settings also gave the vibrations, and leave multiple bonds such as N₂'s about 1% too long. Energies are single points at those structures, with more accurate datasets and a cutoff of 600 eV, in r²SCAN+rVV10, rev-vdW-DF2, PBE0-D3(BJ) and r²SCAN. The last lacks long-range dispersion, and any of them may prefer another site or path than the first's. Spin is assumed to be absent. Energies have no zero-point or thermal term, unless they say so.", "cells": "The film is modelled by 6 periodic cells, with no surface, which were chosen from 8 for a low energy, a wide gap and few dangling bonds. First the learned potential PET-MAD-S 1.6 quenched them from the melt at a median of about 70 K/ps, with springs to keep hot anions from pairing. r²SCAN, in an earlier build of our DFT code, then aged each by keeping whichever of over 100 local disturbances lowered it, and r²SCAN+rVV10 relaxed it to zero stress. This case tried 5 of them, with their atoms relaxed again in VASP.", "check_against_measurements": "This case has no verdict of its own. r²SCAN+rVV10's medians, with zero-point energy, were compared with measurements by marks that were set beforehand. Plain, melt-quenched amorphous SiO₂ passes, against silica glass. For He, Ne, H₂, O₂, Ar and N₂ the barriers to diffusion are off by 0.11 eV (14%) on average, and the permeabilities, at 200 to 1,000 °C, by a factor of 5. With Kr too, the permeabilities' activation energies are off by 0.16 eV (19%). Ar's barriers are too high, and O₂'s and N₂'s too low. SiO₂ of ordinary density that was built by bond switching is too open: its permeabilities are about 30 times too high, and their activation energies just miss their mark of 25%. A looser set of four barriers to diffusion, whose real films may differ from these cells, is off by 44%, and misses its mark of 35%. He's in amorphous ZrSiO₄ is within 1%, and water's is too low by under 10% in SiO₂ and by about a quarter in porous SiCOH, but H₂'s in hydrogenated carbon is six times too high. Against membranes that probably have pores or defects, with no mark, the activation energies of He and H₂ in SiC:H are six to eight times too high, and in the most methylated SiCOH, He's is about 20% too high and CO₂'s a third of the measured one. So a deposited film may pass a gas far more easily than these cells do.", "known_errors": "These are of the barrier to permeation in r²SCAN+rVV10, with percentages of the values' mean size. A case's cells scatter by 0.42 eV (37%) on average, as a standard deviation, so a median of five is itself rough. In cells of 22 films, nearly all of light elements, eight k-points or single points in a second code (our DFT code) each moved it by under 0.01 eV (under 1%) on average. Relaxing at the final settings moved it by 0.02 eV (1%), mostly through one cell that fell by a fifth. In the learned potential, eight copies of the cell with one molecule lowered it by 0.04 eV (3%) on average, and by up to 0.12 eV, in the 20 that converged. A harder search from another seed gave the same value, to 0.03 eV, in 24 of 28 cells, a lower one in two, a higher one in one, and no path in one. ", "film_alone": {"atoms_in_a_cell": {"Ca": 11, "Mg": 11, "O": 66, "Si": 22}, "density_g_per_cm3": 2.78, "median_gap_at_Γ_eV": {"r²SCAN+rVV10": 4.52, "rev-vdW-DF2": 3.96, "PBE0-D3(BJ)": 6.47, "r²SCAN": 4.63}}, "definitions": "A cell's path is the lowest that was found on which the gas can go on without end, in any one direction, through the periodic film. A window is a narrow place between two voids, and a top is a maximum of the energy along a path. The barrier to permeation is the highest top's energy minus the free gas's, and is negative where the whole path lies below that. The barrier to diffusion is that top's energy minus the cell's lowest site's, for a gas that has come to equilibrium among the sites. The gas has to stay whole, with no new covalent bond, though it may bind to a metal's ion, and H₂O, NH₃, HF and H₂ to any cation. Nothing here includes pinholes, cracks, grain boundaries, pores wider than a cell or transport after a reaction, any of which can carry far more in a real film. The potential searched the windows, dropping any hop in which the gas reacts, and it alone shows that a path joins up. DFT converged those of its tops that could be the highest, and their rivals, and then relaxed to both sides of the highest. A ring is a loop of the film's bonds at that top. The gas is followed in straight lines from the top to the minima on both sides, and may cross the smallest ring well before or after the top, which counts only if that ring is still whole. A larger ring is also named if one was found around the gas at the top. A top's lowest vibration is taken for the one along the path, and is left out. The gas's vibrations are harmonic, with the film held. One whose force constant is negative or under 0.05 eV/Å² is listed as soft, and is raised to that wherever it's used. The film's strain energy is that of its atoms as they stand, with the gas taken away, minus the relaxed film's. Two of the film's atoms count as bonded up to 0.33 Å beyond their covalent radii's sum, but not a metal to a metal, Si or Ge, nor two cations that only share an edge. A bond is listed as broken or made only if their distance also changes by more than 0.5 Å.", "cells_with_a_value": 5, "doubts": ["Some of these results are doubtful; see the notes after them."], "median_barrier_to_permeation_eV": {"r²SCAN+rVV10": 0.87, "rev-vdW-DF2": 0.88, "PBE0-D3(BJ)": 0.86, "r²SCAN": 0.92}, "methods_with_dispersion_agree_on_that": {"on_the_sign": true, "spread_eV": 0.02, "as_a_percent_of_r²SCAN+rVV10's": 2}, "median_barrier_to_diffusion_eV": {"r²SCAN+rVV10": 0.81, "rev-vdW-DF2": 0.85, "PBE0-D3(BJ)": 0.82, "r²SCAN": 0.81}, "r²SCAN+rVV10's_medians_with_the_gas's_zero-point_energy_eV": {"permeation": 0.93, "diffusion": 0.85}, "rough_permeability": {"about": "By transition-state theory at each cell's highest top alone: (kT/h) × (q_top/q_gas) × exp(−E/kT) × L²/(3V) ÷ RT. E is the barrier to permeation with no zero-point energy, L the path's repeat and V the cell's volume. q_top is the partition function of the gas's vibrations there, less the lowest, and q_gas the free ideal gas's in a unit volume, both from the bottoms of their wells. Every method takes r²SCAN+rVV10's vibrations. For a dilute gas, the flux through a film is this times the difference in pressure, divided by the thickness. It leaves out other paths and tops, tunnelling, the film's own motion and any change in the film on heating. It's therefore uncertain by a power of ten at best, and by many where the barrier is high, the film is cold or the cells differ.", "median_log10_of_mol_per_m_s_Pa": {"25 °C": {"r²SCAN+rVV10": -28.3, "rev-vdW-DF2": -28.9, "PBE0-D3(BJ)": -28.3, "r²SCAN": -29.2}, "200 °C": {"r²SCAN+rVV10": -22.7, "rev-vdW-DF2": -23.2, "PBE0-D3(BJ)": -22.7, "r²SCAN": -23.2}, "400 °C": {"r²SCAN+rVV10": -19.9, "rev-vdW-DF2": -20.3, "PBE0-D3(BJ)": -19.9, "r²SCAN": -20.2}, "900 °C": {"r²SCAN+rVV10": -17.1, "rev-vdW-DF2": -17.3, "PBE0-D3(BJ)": -17.1, "r²SCAN": -17.3}}, "r²SCAN+rVV10's_in_each_cell": {"25 °C": [-28.8, -31.9, -25.1, -28.1, -28.3], "200 °C": [-23.1, -25.1, -20.8, -22.6, -22.7], "400 °C": [-20.2, -21.6, -18.6, -19.9, -19.8], "900 °C": [-17.3, -18.1, -16.4, -17.1, -16.9]}}, "by_cell": {"cell 1": {"search": "The potential tried 71 windows and relaxed 37 hops among 35 sites, in 16,723 force calls. The path repeats after 11.0 Å. DFT was run at 5 of its 11 tops, and at 0 of rival paths.", "highest_top": {"energy_above_the_free_gas_eV": {"r²SCAN+rVV10": 0.87, "rev-vdW-DF2": 0.86, "PBE0-D3(BJ)": 0.88, "r²SCAN": 0.94}, "r²SCAN+rVV10": {"it_is": "a structure that was relaxed across the path, where the energy was still rising", "zero-point_energy_above_the_free_gas's_eV": 0.06, "gas's_wavenumbers_per_cm": [420, 590], "nearest_contacts_Å": "He···Ca 2.14, He···O 2.26, He···O 2.27, He···O 2.33, He···Mg 2.36, He···O 2.47", "gas's_Bader_charge": -0.04, "from_its_centre_to_the_untouched_film's_nearest_atom_Å": 1.92, "film's_largest_move_Å": "Ca 1.52", "film's_strain_energy_eV": 0.34, "part_of_that_which_stays_once_the_film_is_relaxed_without_the_gas_eV": 0.12, "film's_bonds_changed": {"broken": {"Ca–O": 2}, "made": {"Ca–O": 1}}, "film's_atoms_within_4_Å_of_that_centre": "Ca 0.64 1.89 -0.75; O -1.72 0.48 1.39; O -1.09 -1.98 -0.17; O 1.78 -0.42 -1.45; Mg 2.13 -0.94 0.36; O 0.92 -1.20 1.96; Mg -1.21 -1.44 1.65; O -1.03 1.24 -2.10; O 2.64 1.03 0.92; Si 0.07 -2.90 -0.83; Ca -2.03 -0.97 -2.05; O 1.53 -2.94 -0.17; O 0.20 -2.36 -2.43; Si 1.65 -1.48 -2.66; Si -1.90 0.65 3.00; O -0.42 3.74 0.00; Ca 1.94 0.91 3.16; Ca -3.74 1.01 0.40"}}, "barrier_to_diffusion_eV": {"r²SCAN+rVV10": 0.8, "rev-vdW-DF2": 0.74, "PBE0-D3(BJ)": 0.82, "r²SCAN": 0.81}}, "cell 2": {"search": "The potential tried 72 windows and relaxed 28 hops among 34 sites, in 13,555 force calls. The path repeats after 10.9 Å. DFT was run at 2 of its 4 tops, and at 1 of rival paths.", "highest_top": {"energy_above_the_free_gas_eV": {"r²SCAN+rVV10": 1.05, "rev-vdW-DF2": 1.09, "PBE0-D3(BJ)": 1.04, "r²SCAN": 1.11}, "r²SCAN+rVV10": {"it_is": "a converged saddle", "zero-point_energy_above_the_free_gas's_eV": 0.07, "gas's_wavenumbers_per_cm": [410, 740], "nearest_contacts_Å": "He···O 2.12, He···O 2.13, He···O 2.19, He···Si 2.22, He···O 2.32, He···Si 2.43", "gas's_Bader_charge": -0.04, "from_its_centre_to_the_untouched_film's_nearest_atom_Å": 1.86, "film's_largest_move_Å": "O 0.29", "film's_strain_energy_eV": 0.22, "film's_bonds_changed": "none", "film's_atoms_within_4_Å_of_that_centre": "O 1.04 1.53 -1.04; O -1.59 0.14 1.41; O 0.36 -1.08 -1.88; Si -0.35 -0.72 2.07; O 1.08 0.08 2.05; Si 0.64 0.45 -2.30; Mg -0.28 -2.39 -0.61; O -0.09 -2.13 1.31; O -2.11 1.89 -0.47; Si -1.72 1.83 1.45; O -0.43 2.70 1.13; O -0.74 1.11 -2.87; Mg -0.47 3.00 -0.89; O 3.04 0.98 0.44; Si 2.35 2.27 -0.39; Si 2.63 0.45 1.95; O -2.28 -2.42 -0.29; O -0.81 -1.26 3.53; O 1.70 0.71 -3.50; O -1.56 1.72 3.21; Ca -2.21 -0.55 -3.27"}}, "barrier_to_diffusion_eV": {"r²SCAN+rVV10": 0.96, "rev-vdW-DF2": 0.95, "PBE0-D3(BJ)": 0.94, "r²SCAN": 0.96}, "the_step_across_that_top_in_r²SCAN+rVV10": {"gas's_move_Å": 5.2, "film's_largest_move_Å": 0.2, "smallest_ring_found_that_the_gas_passes_through": "Mg₂Si₃O₅", "top_above_the_minima_on_its_two_sides,_at_the_relaxations'_settings_eV": [0.96, 0.87]}}, "cell 3": {"search": "The potential tried 73 windows and relaxed 33 hops among 28 sites, in 13,962 force calls. The path repeats after 11.0 Å. DFT was run at 3 of its 6 tops, and at 0 of rival paths.", "highest_top": {"energy_above_the_free_gas_eV": {"r²SCAN+rVV10": 0.65, "rev-vdW-DF2": 0.7, "PBE0-D3(BJ)": 0.66, "r²SCAN": 0.71}, "r²SCAN+rVV10": {"it_is": "a converged saddle", "zero-point_energy_above_the_free_gas's_eV": 0.07, "gas's_wavenumbers_per_cm": [460, 610], "nearest_contacts_Å": "He···Ca 2.15, He···O 2.26, He···O 2.26, He···O 2.29, He···O 2.32, He···Si 2.57", "gas's_Bader_charge": -0.03, "from_its_centre_to_the_untouched_film's_nearest_atom_Å": 1.98, "film's_largest_move_Å": "O 0.20", "film's_strain_energy_eV": 0.12, "film's_bonds_changed": "none", "film's_atoms_within_4_Å_of_that_centre": "Ca -0.82 -0.67 -1.88; O 0.62 -2.04 -0.75; O 0.03 1.18 1.93; O -1.94 1.08 -0.54; O 2.21 0.61 0.29; Si 1.59 0.84 1.83; Mg 1.55 -2.15 1.44; Ca -1.11 2.78 0.78; O -0.27 -2.41 2.11; O 1.85 -0.53 2.65; Si -3.33 0.32 -0.67; Si 3.42 -0.42 -0.14; O -3.11 -1.13 -1.38; Ca -0.49 -0.45 3.56; Si 0.25 -3.58 -0.65; O 3.20 -1.91 0.39; O 0.23 -0.47 -3.86; O 3.49 -0.14 -1.76; O -1.27 -3.74 0.01; O 1.53 1.73 -3.25"}}, "barrier_to_diffusion_eV": {"r²SCAN+rVV10": 0.62, "rev-vdW-DF2": 0.63, "PBE0-D3(BJ)": 0.61, "r²SCAN": 0.62}, "the_step_across_that_top_in_r²SCAN+rVV10": {"gas's_move_Å": 5.0, "film's_largest_move_Å": 0.1, "smallest_ring_found_that_the_gas_passes_through": "Ca₂MgSiO₄", "top_above_the_minima_on_its_two_sides,_at_the_relaxations'_settings_eV": [0.54, 0.57]}}, "cell 4": {"search": "The potential tried 74 windows and relaxed 28 hops among 30 sites, in 17,470 force calls. The path repeats after 11.4 Å. DFT was run at 2 of its 4 tops, and at 6 of rival paths.", "highest_top": {"energy_above_the_free_gas_eV": {"r²SCAN+rVV10": 0.83, "rev-vdW-DF2": 0.88, "PBE0-D3(BJ)": 0.83, "r²SCAN": 0.87}, "r²SCAN+rVV10": {"it_is": "a converged saddle", "zero-point_energy_above_the_free_gas's_eV": 0.07, "gas's_wavenumbers_per_cm": [460, 620], "nearest_contacts_Å": "He···Ca 2.12, He···O 2.23, He···Mg 2.24, He···O 2.31, He···O 2.34, He···O 2.45", "gas's_Bader_charge": -0.03, "from_its_centre_to_the_untouched_film's_nearest_atom_Å": 1.65, "film's_largest_move_Å": "O 0.70", "film's_strain_energy_eV": 0.29, "film's_bonds_changed": {"broken": {"Ca–O": 1}}, "film's_atoms_within_4_Å_of_that_centre": "Ca -0.89 -1.04 -1.62; O 1.34 1.78 0.10; Mg 1.65 0.35 1.47; O -1.81 -0.97 1.06; O -0.17 0.83 2.18; O 1.19 -0.27 -2.12; Si -0.94 -0.55 2.42; O 2.64 -0.81 0.19; Si 2.20 -1.21 -1.31; O 0.35 -1.61 2.48; O 1.40 -2.65 -1.22; Si 2.09 2.22 -1.24; O -2.53 0.41 -2.21; Ca 0.15 3.01 1.73; Si -3.23 -1.68 0.61; O 1.37 2.37 -2.71"}}, "barrier_to_diffusion_eV": {"r²SCAN+rVV10": 0.81, "rev-vdW-DF2": 0.85, "PBE0-D3(BJ)": 0.82, "r²SCAN": 0.81}, "the_step_across_that_top_in_r²SCAN+rVV10": {"gas's_move_Å": 4.0, "film's_largest_move_Å": 0.2, "smallest_ring_found_that_the_gas_passes_through": "CaMg₂Si₃O₆", "top_above_the_minima_on_its_two_sides,_at_the_relaxations'_settings_eV": [0.74, 0.36]}}, "cell 5": {"search": "The potential tried 74 windows and relaxed 29 hops among 26 sites, in 18,153 force calls. The path repeats after 16.5 Å. DFT was run at 2 of its 4 tops, and at 7 of rival paths.", "highest_top": {"energy_above_the_free_gas_eV": {"r²SCAN+rVV10": 0.87, "rev-vdW-DF2": 1.0, "PBE0-D3(BJ)": 0.86, "r²SCAN": 0.92}, "r²SCAN+rVV10": {"it_is": "a converged saddle", "zero-point_energy_above_the_free_gas's_eV": 0.06, "gas's_wavenumbers_per_cm": [430, 610], "nearest_contacts_Å": "He···O 2.15, He···Ca 2.16, He···O 2.32, He···O 2.47, He···Si 2.59, He···O 2.63", "gas's_Bader_charge": -0.03, "from_its_centre_to_the_untouched_film's_nearest_atom_Å": 1.56, "film's_largest_move_Å": "O 0.61", "film's_strain_energy_eV": 0.37, "film's_bonds_changed": {"made": {"Ca–O": 1, "Mg–O": 1}}, "film's_atoms_within_4_Å_of_that_centre": "O 1.62 -1.32 -0.50; Ca -1.70 -0.67 1.15; O -0.47 1.96 -1.14; O -1.34 1.59 1.34; Si -1.83 1.83 -0.19; O -2.53 0.44 -0.58; Si 1.13 2.23 -0.89; O 1.55 2.20 0.70; Si 0.79 -2.67 -0.69; Ca 2.75 0.12 0.83; O 2.01 1.17 -1.72; O 0.93 -1.33 2.41; O -0.16 -2.93 0.63; O -0.27 -2.56 -1.92; Mg 2.31 -0.61 -2.19; Si 0.33 -2.82 2.21; Ca 0.03 2.90 2.40"}}, "barrier_to_diffusion_eV": {"r²SCAN+rVV10": 0.91, "rev-vdW-DF2": 1.04, "PBE0-D3(BJ)": 0.92, "r²SCAN": 0.92}, "the_step_across_that_top_in_r²SCAN+rVV10": {"gas's_move_Å": 5.6, "film's_largest_move_Å": 0.3, "smallest_ring_found_that_the_gas_passes_through": "Ca₃MgSi₂O₆", "top_above_the_minima_on_its_two_sides,_at_the_relaxations'_settings_eV": [0.29, 0.92]}}}, "notes_on_the_results": {"doubts": ["The relaxations from the two sides of cell 1's highest top ended in about the same place, so DFT hasn't shown what it joins.", "At cell 1's highest top, no saddle was accepted, and the energy was still rising along the proposed direction, so that value could be too low or too high."]}, "run_times": ["r²SCAN+rVV10 relaxation and vibrations of the free gas, in VASP (1 atoms): 45 s on 16 vCPUs (AMD EPYC).", "single points in r²SCAN+rVV10, then rev-vdW-DF2, then r²SCAN, then PBE0-D3(BJ), in VASP, 16 runs (1 to 111 atoms): 185 to 2,739 s each on 16 vCPUs (AMD EPYC, Intel Xeon).", "r²SCAN+rVV10 relaxation of the film alone, in VASP, 8 runs (110 atoms): 193 to 804 s each on 16 vCPUs (AMD EPYC, Intel Xeon).", "the search for sites and paths with the learned potential PET-MAD-S 1.6, 5 runs (111 atoms): 1,774 to 4,277 s each on 16 vCPUs (AMD EPYC, Intel Xeon).", "r²SCAN+rVV10 relaxation of the gas at a site, in VASP, 20 runs (111 atoms): 181 to 1,405 s each on 16 vCPUs (AMD EPYC, Intel Xeon).", "r²SCAN+rVV10 search for the saddle at a top, in VASP, 28 runs (111 atoms): 355 to 2,119 s each on 16 vCPUs (AMD EPYC, Intel Xeon).", "r²SCAN+rVV10 relaxations from both sides of the highest top, in VASP, 5 runs (111 atoms): 1,228 to 3,692 s each on 16 vCPUs (AMD EPYC).", "single points in r²SCAN+rVV10, in VASP, 10 runs (110 atoms): 246 to 642 s each on 16 vCPUs (AMD EPYC, Intel Xeon).", "r²SCAN+rVV10 vibrations of the gas in the held film, in VASP, 10 runs (111 atoms): 298 to 846 s each on 16 vCPUs (AMD EPYC, Intel Xeon)."]}